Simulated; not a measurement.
{"formula": "Dy2Sb5", "space_group": "P2_1/m", "property": "Mössbauer parameters", "of": {"nucleus": "121Sb"}, "method": {"name": "r²SCAN+rVV10", "program": "our DFT code", "known_error": "In our tests its isomer shifts missed 16 measured ones by 0.5 mm/s on average, and its quadrupole couplings missed 83 measured ones of various elements, three of them Sb's, by 10% in the median."}, "notes": ["The parameters are for atoms at rest. Velocities are for the γ ray of 37.13 keV. The coupling is eQVzz, for the ground level's tabulated quadrupole moment Q of −543 mb (Stone, IAEA, INDC(NDS)-0833, 2021). A site's number counts its element's sites in the structure's order.", "The isomer shift is against InSb, from the density at the nucleus by a straight line that is fitted to the measured shifts of 16 sites. In our tests that line put InSb itself at +0.47 mm/s, and not at zero. How well it ranks similar crystals hasn't been tested. Any hyperfine field from the 4f moments of Dy is left out.", "Spin–orbit coupling is left out, which can move the gradients at and beside Sb. In our tests it moved some heavy elements' by next to nothing, and Bi's in Bi₂Se₃ by over half.", "Where the asymmetry is near 1, the signs and Vzz's axis say little.", "The remaining notes are on the crystal's structure and ground state.", "Dy is calculated as trivalent, with its 4f electrons held in the core, so their moment and levels are left out. Its PAW file is pslibrary's, regenerated with an added f projector that was set by agreement with VASP.", "The ground state's values with spin–orbit coupling are our DFT code's without it, plus the changes that VASP finds in r²SCAN, since our DFT code can't add it with our PAW files that hold 4f electrons in the core."], "caution": "Some of these results are doubtful; see the notes after them.", "values": {"sites": {"Sb1": {"isomer_shift_mm_per_s": -3.05, "quadrupole_coupling_mm_per_s": -2.5, "Vzz_1e21_V_per_m2": 5.71, "asymmetry": 0.57, "Vzz_axis": "towards a neighbouring Sb"}, "Sb2": {"isomer_shift_mm_per_s": -1.8, "quadrupole_coupling_mm_per_s": 21.0, "Vzz_1e21_V_per_m2": -47.9, "asymmetry": 0.19, "Vzz_axis": "at 88° to its shortest bond (to Sb)"}, "Sb3": {"isomer_shift_mm_per_s": -1.83, "quadrupole_coupling_mm_per_s": 18.4, "Vzz_1e21_V_per_m2": -42.0, "asymmetry": 0.08, "Vzz_axis": "at 88° to its shortest bond (to Sb)"}, "Sb4": {"isomer_shift_mm_per_s": -0.88, "quadrupole_coupling_mm_per_s": 17.15, "Vzz_1e21_V_per_m2": -39.1, "asymmetry": 0.02, "Vzz_axis": "at 88° to its shortest bond (to Sb)"}, "Sb5": {"isomer_shift_mm_per_s": 1.39, "quadrupole_coupling_mm_per_s": -0.75, "Vzz_1e21_V_per_m2": 1.7, "asymmetry": 0.07, "Vzz_axis": "at 64° to its shortest bond (to Dy)"}, "Sb6": {"isomer_shift_mm_per_s": -0.83, "quadrupole_coupling_mm_per_s": 18.29, "Vzz_1e21_V_per_m2": -41.7, "asymmetry": 0.07, "Vzz_axis": "at 88° to its shortest bond (to Sb)"}, "Sb7": {"isomer_shift_mm_per_s": -0.57, "quadrupole_coupling_mm_per_s": 17.99, "Vzz_1e21_V_per_m2": -41.0, "asymmetry": 0.09, "Vzz_axis": "at 89° to its shortest bond (to Sb)"}, "Sb8": {"isomer_shift_mm_per_s": -0.58, "quadrupole_coupling_mm_per_s": -9.46, "Vzz_1e21_V_per_m2": 21.6, "asymmetry": 0.45, "Vzz_axis": "at 28° to its shortest bond (to Sb)"}, "Sb9": {"isomer_shift_mm_per_s": 0.47, "quadrupole_coupling_mm_per_s": 7.3, "Vzz_1e21_V_per_m2": 16.7, "asymmetry": 0.98}, "Sb10": {"isomer_shift_mm_per_s": -1.15, "quadrupole_coupling_mm_per_s": 16.87, "Vzz_1e21_V_per_m2": -38.5, "asymmetry": 0.05, "Vzz_axis": "at 90° to its shortest bond (to Sb)"}}, "mean_isomer_shift_mm_per_s": -0.88}, "structure": {"cell": {"a": 13.093, "b": 4.187, "c": 14.663, "beta": 102.5}, "sites": [["Dy", "2e", 0.0475, 0.25, 0.3626], ["Dy", "2e", 0.3313, 0.25, 0.5777], ["Dy", "2e", 0.3385, 0.25, 0.8547], ["Dy", "2e", 0.608, 0.25, 0.7715], ["Sb", "2e", 0.0284, 0.25, 0.0997], ["Sb", "2e", 0.1389, 0.25, 0.6765], ["Sb", "2e", 0.2792, 0.25, 0.0589], ["Sb", "2e", 0.287, 0.25, 0.3487], ["Sb", "2e", 0.5747, 0.25, 0.2654], ["Sb", "2e", 0.5757, 0.25, 0.5521], ["Sb", "2e", 0.5805, 0.25, 0.9754], ["Sb", "2e", 0.8469, 0.25, 0.1752], ["Sb", "2e", 0.8571, 0.25, 0.4809], ["Sb", "2e", 0.8606, 0.25, 0.7786]], "relaxed_in": "r²SCAN+rVV10", "starting_structure": "a calculated one from the Materials Project"}, "ground_state": {"method": "r²SCAN+rVV10", "program": "our DFT code", "energy_above_hull_meV_per_atom": 13, "magnetic_order_without_4f_moments": "none"}, "notes_on_the_results": {"notes": ["At Sb1, a coarser mesh of k-points changes the quadrupole coupling by 0.21 mm/s.", "At Sb5, a coarser mesh of k-points changes the quadrupole coupling by 0.05 mm/s.", "At Sb9 the asymmetry is so near 1 that the quadrupole coupling and Vzz have no sign.", "By Löwdin's projections, Sb2's valence shell holds 1.67 s and 3.25 p electrons, of which the p orbital along the axis of Vzz holds 1.39 electrons, and the two across it 0.93 each on average; Sb3's valence shell holds 1.75 s and 3.36 p electrons, of which the p orbital along the axis of Vzz holds 1.42 electrons, and the two across it 0.97 each on average; Sb6's valence shell holds 1.62 s and 3.40 p electrons, of which the p orbital along the axis of Vzz holds 1.41 electrons, and the two across it 0.99 each on average. These counts move charge from anions to cations, so they compare only between sites with like neighbours, and to about 0.03 electron. In our tests such counts followed large changes of a gradient, but not always those of about 10%. In a few test crystals an s electron was worth about −19 mm/s of shift, and a p electron +1."]}, "run_times": {"this_property": ["Our DFT code, r²SCAN+rVV10 single point with electric field gradients, 2 runs (28 atoms): 36 s (72 k-points) and 48 s (120 k-points) on 16 vCPUs (AMD EPYC).", "Our DFT code, r²SCAN+rVV10 single point (28 atoms, 120 k-points): 77 s on 16 vCPUs (AMD EPYC).", "Together these used 43 vCPU-minutes."]}}